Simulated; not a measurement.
{"formula": "La3Ag2", "space_group": "P4/mmm", "property": "electric field gradients and quadrupole couplings", "method": {"name": "r²SCAN", "program": "dft", "known_error": "In our tests on 74 crystals, none a known magnet or with a U, 83 quadrupole couplings lay typically 10% from the measured ones, but small ones can be far off, and in four salts with nearly degenerate d orbitals Fe's Mössbauer splittings were mostly 1.6 to 3 times too large."}, "notes": ["The remaining notes are on the crystal's structure and ground state.", "r²SCAN can give a metal moments that are too large, or that the real one lacks, and can choose the wrong order."], "caution": "Some of these results are doubtful; see the notes after them.", "values": {"sites": null}, "structure": {"cell": {"a": 3.832, "c": 20.391}, "sites": [["La", "1a", 0, 0, 0], ["La", "1d", 0.5, 0.5, 0.5], ["La", "2g", 0, 0, 0.1856], ["La", "2g", 0, 0, 0.3708], ["Ag", "2h", 0.5, 0.5, 0.0931], ["Ag", "2h", 0.5, 0.5, 0.279]], "relaxed_in": "r²SCAN", "starting_structure": "a calculated one from the Alexandria database"}, "ground_state": {"method": "r²SCAN", "program": "dft", "energy_above_hull_meV_per_atom": 4, "magnetic_order": "antiferromagnetic"}, "notes_on_the_results": {"notes": ["The run for the nuclei lost most of the crystal's weak moments, so its values aren't those of the magnetic state.", "The gradients are for atoms at rest. Vzz is the tensor's principal value of largest size, in 10²¹ V/m², and η its asymmetry. C_Q is the size of eQVzz/h, for ¹³⁹La, which has spin 7/2 and Q = +206 mb (Stone, IAEA, INDC(NDS)-0833, 2021). A site's number counts its element's sites in the structure's order. None is given as a value, since a gradient at La didn't settle.", "The gradient at La1 didn't settle, since its Vzz of about +0.55 changes by 0.35 on a coarser mesh of k-points.", "At La2, Vzz = +3.16 along c and η = 0.02, so ¹³⁹La has C_Q = 15.7 MHz and its highest NQR line at 3.37 MHz. A coarser mesh of k-points changes it by 5%.", "At La3, Vzz = +0.89 along c and η = 0.04, so ¹³⁹La has C_Q = 4.44 MHz and its highest NQR line at 0.951 MHz. A coarser mesh of k-points changes it by 23%.", "At La4, Vzz = +1.70 along c and η = 0.03, so ¹³⁹La has C_Q = 8.48 MHz and its highest NQR line at 1.82 MHz. A coarser mesh of k-points changes it by 7%.", "Vzz at other sites: Ag1 +0.01, Ag2 −0.88. Vzz at Ag1 is unsure, since it changes much with the k-points.", "At another element's site that isn't called unsure, a coarser mesh of k-points may change the gradient by up to a quarter, or by 0.04 × 10²¹ V/m² where it is small."]}, "run_times": {"this_property": ["r²SCAN single point with electric field gradients, 2 runs (40 atoms, spin-polarised): 6.5 min (77 k-points) and 14 min (98 k-points) on 16 vCPUs (AMD EPYC)."]}}